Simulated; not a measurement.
{"subject": "A step of wet etching: the Si–As bond of SiH₂(OH)–AsH₂, attacked in water by H₂O₂, as an oxidant, with 3 further water molecules", "context": "The cluster is a free molecule that stands for one site of arsenic-doped silicon, with no lattice to hold it. The etchant is met in peroxide baths. Clusters and etchants are crossed systematically, so this needn't be a workable etch, and one step's rate isn't a film's etch rate.", "cluster_smiles": "O[SiH2:1][AsH2:2]", "etchant_smiles": "[OH:3][OH:4]", "numbered_atoms": "1 is the centre, 2 leaves it, and 3 or an atom like it attacks, and parts from 4. Protons on N, O, S and halogens are free to move, so the names are of the starting forms.", "total_charge": 0, "method": {"search": "A learned potential (OrbMol-v2), with a correction for the solvent that we fitted to DFT, searched at random for the complexes, intermediates and saddles, with protons passing directly or by way of the other molecules. It kept only paths on which the named etchant breaks the named bond, though a water may bind the centre too, and which leave the cluster's other bonds whole. So an attack by another of the molecules, on another bond or on a capping group may be faster. Most of that search ran on a quicker network that we taught to copy the potential, which then refined the lowest. A further search sought only a 1,2-shift, in which the oxidant's O binds one end of the bond, and the other end moves on to it as the oxidant splits. All structures are closed shells, so no path by way of radicals, or of the solid's own electrons and holes, was searched.", "structures_and_vibrations": "B3LYP-D4 in PySCF, in a C-PCM continuum of water with SMD's radii (but at least 2 Å for metals), then converged the lowest candidates, followed each saddle downhill to both its ends by relaxations in short steps, and gave the vibrations, by differences of its forces. Its basis is def2-SVP on H to F, and def2-TZVP on heavier atoms without the main groups' f functions, with diffuse functions on N, chalcogens and halogens. Every structure, vibration and energy here is from DFT or beyond. ", "energies": "Final energies are single points by PySCF, in the def2-TZVPD basis with density fitting, in SMD's continuum of water at 25 °C, with SMD18's radii for Br and I and at least 2 Å for each metal. Elements past Kr have def2's scalar-relativistic core potentials, and there is no other relativity, no spin–orbit coupling and no counterpoise correction. The second continuum is C-PCM, with 1.2 times the van der Waals radii (1.32 Å for H, and at least 2.4 Å for metals) and no surface tensions. The values in a vacuum are on the same structures. There most ions with two or more negative charges don't bind their last electrons, which only the basis holds in. CCSD(T) is a composite estimate of its basis limit in a vacuum, with ωB97M-V's solvation energy added: Hartree–Fock in quadruple zeta, MP2's correlation extrapolated from triple and quadruple zeta (both by PySCF), and Psi4's DLPNO-CCSD(T) less its local MP2 in triple zeta, with its normal cut-offs, but for a tight one on pairs and looser ones on triples. The bases are jun-cc-pV(n+d)Z for H, B to F and Al to Cl, cc-pwCVnZ for the d block, and aug-cc-pwCVnZ less its highest diffuse shell for the heavier p block, with core potentials from Cu on. The d block's outer cores and the heavier p block's d shells are correlated, and other cores are frozen. On 14 small reactions of ours, the local approximation was 0.014 eV (0.6% of their mean size) from canonical CCSD(T) on average, and at most 0.04 eV (3%), and bound every complex a little too weakly.", "charges_and_bond_orders": "Charges, Wiberg's bond orders (both in intrinsic atomic orbitals) and frontier levels are ωB97M-V's in SMD. Atoms are numbered by their lines in that point's own structure, and angles are in degrees.", "free_energies": "A free energy adds to each method's energy the zero-point and thermal terms of a rigid rotor and harmonic oscillator, with Grimme's free-rotor entropy for soft modes, at 1 mol/L. Each state is the lowest arrangement that was found for it, with no symmetry number or entropy of conformers, so values are for one bond. Changes of conformer and of hydrogen bonds, the moves of protons away from an intermediate's centre or within the reactants' and products' complexes, and a metal's uptake of water are all taken to be fast.", "barriers_and_rates": "The barrier is the largest rise in free energy along the path, from the separate reactants, their complex, or any intermediate that is reached before that rise's top. B3LYP-D4, with estimated thermal terms, judges which minima off the path are so reached. But where such a minimum seemed deep enough to raise the barrier, and its way in lay within about 30 kJ/mol of that top, ωB97M-V at 25 °C settles it for all methods. Every method's barrier is along the path that is lowest by ωB97M-V, which needn't be its own lowest. Rates are Eyring's, with no tunnelling or recrossing. The continuum is that of pure water at 25 °C at every temperature, which is a rough stand-in for a hot or concentrated bath, and its own entropy is counted in the energy. Bringing molecules together costs a gas's entropy here, so a barrier from the separate reactants probably grows too fast with temperature, by roughly 15 kJ/mol in 100 K, and these rates give no reliable activation energy."}, "known_errors": "These calculations missed their check against measurements, in every method. On 31 measured rates of molecules in water, ωB97M-V's barriers are 13 kJ/mol (17%) off on average, which is over a hundredfold in rate. It orders 49 of 53 clearly different pairs of molecules' rates rightly, but its differences are about as far off as the measured ones are large. Against 19 etch rates of Si, Ge and their compounds, each taken as one site's barrier, it's 27 kJ/mol (30%) off, and orders only 16 of 21 clear pairs rightly, so it doesn't predict selectivities. Its 22 activation energies are 30 kJ/mol (51%) too low on average. No molecule tested an oxidation, fluoride's attack on Si, or any bond of Si or Ge but Si–O, and nothing tested HfO₂, ZrO₂, a low-k film or any III–V compound but AlN. In our oxidations by peroxides, ωB97M-V is on average 14 kJ/mol (about 12% of the barrier) above CCSD(T) at 100 highest saddles whose O–O is over 1.7 Å, by up to 49, but on average level with it at 292 shorter ones. So a barrier with a long O–O is probably too high, and its choice between two mechanisms with unlike O–O lengths is unreliable. The products' complex is the lowest oxidised form that was found, which may lie further steps beyond the last saddle. In our own tests, three new searches in place of the one, with an earlier and less thorough way of following them up, moved 102 barriers by 4 kJ/mol (6%) on average, 13 of them by over 10, and by at most 26. Converging and vibrating the structures again in a triple-zeta basis on every atom moved 21 smaller cases' barriers by 1.2 kJ/mol (1.4%) on average, and by at most 4. The forces leave out the grid's response. Adding it, on a finer grid, moved 34 structures' free energies by 0.3 kJ/mol on average (0.4% of a typical barrier), and by at most 3.", "separate_reactants": {"about": "The zero of every level is the cluster alone at 1 mol/L, and the etchant together with its waters at 1 mol/L, each in the continuum.", "cluster": {"centre": "Si2", "centre's_charge": 0.97, "centre's_neighbours": [{"atoms": "Si2–As3", "group": "AsH₂, which leaves", "length_ang": 2.373, "bond_order": 0.99, "charge": -0.09}, {"atoms": "Si2–O1", "group": "OH", "length_ang": 1.666, "bond_order": 0.74, "charge": -0.91, "hydrogen_bonds_accepted": 0, "angle_from_the_leaving_atom": 115}, {"atoms": "Si2–H5", "group": "H", "length_ang": 1.487, "bond_order": 0.89, "charge": -0.18, "angle_from_the_leaving_atom": 108}, {"atoms": "Si2–H6", "group": "H", "length_ang": 1.481, "bond_order": 0.92, "charge": -0.17, "angle_from_the_leaving_atom": 110}], "highest_filled_eV": -9.138, "lowest_empty_eV": 1.042}, "etchant_with_its_waters": {"molecules": "H₂O₂ + 3 H₂O", "highest_filled_eV": -10.452}}, "mechanism": "oxidation in several steps", "lowest_path_found": [{"point": "the reactants' complex", "molecules": "AsSiH₅O + H₂O₂ + 3 H₂O", "free_energy_at_25_C_kJ_per_mol": {"ωB97M-V": 24.9, "PBE0-D3(BJ)": 16.6, "r²SCAN-D4": 18.7, "LC-ωPBE-D3(BJ)": 22.2, "CCSD(T)": 28.4, "ωB97M-V in C-PCM": 28.1}, "energy_without_thermal_terms_by_ωB97M-V_kJ_per_mol": -30.8, "centre": "Si2", "centre's_charge": 0.97, "centre's_neighbours": [{"atoms": "Si2–As3", "group": "AsH₂, which leaves", "length_ang": 2.379, "bond_order": 0.95, "charge": -0.09}, {"atoms": "Si2–O1", "group": "OH", "length_ang": 1.659, "bond_order": 0.75, "charge": -0.91, "hydrogen_bonds_accepted": 1, "angle_from_the_leaving_atom": 110}, {"atoms": "Si2–H10", "group": "H", "length_ang": 1.482, "bond_order": 0.92, "charge": -0.16, "angle_from_the_leaving_atom": 108}, {"atoms": "Si2–H11", "group": "H", "length_ang": 1.486, "bond_order": 0.89, "charge": -0.18, "angle_from_the_leaving_atom": 112}]}, {"point": "saddle 1", "what": "Between the two ends of its descents, Si2–O5 forms and H15 moves from O5 to O7.", "unstable_mode_per_cm": "415i", "that_mode_mostly_changes": ["O5–H15", "O7–H15"], "free_energy_at_25_C_kJ_per_mol": {"ωB97M-V": 67.7, "PBE0-D3(BJ)": 61.6, "r²SCAN-D4": 51.7, "LC-ωPBE-D3(BJ)": 67.7, "CCSD(T)": 74.2, "ωB97M-V in C-PCM": 63.3}, "energy_without_thermal_terms_by_ωB97M-V_kJ_per_mol": 22.1, "note": "By ωB97M-V, with the thermal terms, it lies under a neighbouring minimum, and so is no barrier from that side.", "centre": "Si2", "centre's_charge": 1.06, "centre's_neighbours": [{"atoms": "Si2–As3", "group": "AsH₂, which leaves", "length_ang": 2.491, "bond_order": 0.78, "charge": -0.27}, {"atoms": "Si2–O1", "group": "OH", "length_ang": 1.699, "bond_order": 0.68, "charge": -0.88, "hydrogen_bonds_accepted": 1, "angle_from_the_leaving_atom": 98}, {"atoms": "Si2–O5", "group": "O(O)", "length_ang": 1.947, "bond_order": 0.36, "charge": -0.46, "hydrogen_bonds_accepted": 1, "angle_from_the_leaving_atom": 173}, {"atoms": "Si2–H10", "group": "H", "length_ang": 1.486, "bond_order": 0.86, "charge": -0.21, "angle_from_the_leaving_atom": 94}, {"atoms": "Si2–H11", "group": "H", "length_ang": 1.491, "bond_order": 0.85, "charge": -0.21, "angle_from_the_leaving_atom": 93}], "other_changing_bonds": [{"atoms": "O5–H15", "length_ang": 1.26, "bond_order": 0.37}, {"atoms": "O7–H15", "length_ang": 1.162, "bond_order": 0.47}]}, {"point": "intermediate 1", "what": "an adduct", "molecules": "AsSiH₆O₃⁻ + H₃O⁺ + 2 H₂O", "free_energy_at_25_C_kJ_per_mol": {"ωB97M-V": 72.1, "PBE0-D3(BJ)": 65.7, "r²SCAN-D4": 55.5, "LC-ωPBE-D3(BJ)": 72.6, "CCSD(T)": 78.3, "ωB97M-V in C-PCM": 69.7}, "energy_without_thermal_terms_by_ωB97M-V_kJ_per_mol": 18.6, "centre": "Si2", "centre's_charge": 1.05, "centre's_neighbours": [{"atoms": "Si2–As3", "group": "AsH₂, which leaves", "length_ang": 2.501, "bond_order": 0.76, "charge": -0.28}, {"atoms": "Si2–O1", "group": "OH", "length_ang": 1.71, "bond_order": 0.66, "charge": -0.87, "hydrogen_bonds_accepted": 1, "angle_from_the_leaving_atom": 96}, {"atoms": "Si2–O5", "group": "O(O)", "length_ang": 1.895, "bond_order": 0.4, "charge": -0.5, "hydrogen_bonds_accepted": 1, "angle_from_the_leaving_atom": 174}, {"atoms": "Si2–H10", "group": "H", "length_ang": 1.488, "bond_order": 0.86, "charge": -0.21, "angle_from_the_leaving_atom": 93}, {"atoms": "Si2–H11", "group": "H", "length_ang": 1.493, "bond_order": 0.85, "charge": -0.21, "angle_from_the_leaving_atom": 92}]}, {"point": "saddle 2", "what": "Between the two ends of its descents, As3–O4 forms, Si2–As3 breaks, O4–O5 breaks, H18 moves from O7 to O5 and H19 moves from O6 to O7.", "unstable_mode_per_cm": "287i", "that_mode_mostly_changes": ["O4–O5", "As3–O4"], "free_energy_at_25_C_kJ_per_mol": {"ωB97M-V": 104.1, "PBE0-D3(BJ)": 84.1, "r²SCAN-D4": 55.4, "LC-ωPBE-D3(BJ)": 113.9, "CCSD(T)": 104.3, "ωB97M-V in C-PCM": 102.6}, "energy_without_thermal_terms_by_ωB97M-V_kJ_per_mol": 50.7, "centre": "Si2", "centre's_charge": 1.1, "centre's_neighbours": [{"atoms": "Si2–As3", "group": "AsH₂, which leaves", "length_ang": 2.563, "bond_order": 0.65, "charge": -0.26}, {"atoms": "Si2–O1", "group": "OH", "length_ang": 1.776, "bond_order": 0.53, "charge": -0.87, "hydrogen_bonds_accepted": 2, "angle_from_the_leaving_atom": 173}, {"atoms": "Si2–O4", "group": "O(O)", "length_ang": 1.72, "bond_order": 0.64, "charge": -0.58, "hydrogen_bonds_accepted": 0, "angle_from_the_leaving_atom": 79}, {"atoms": "Si2–H10", "group": "H", "length_ang": 1.488, "bond_order": 0.85, "charge": -0.22, "angle_from_the_leaving_atom": 89}, {"atoms": "Si2–H11", "group": "H", "length_ang": 1.492, "bond_order": 0.86, "charge": -0.21, "angle_from_the_leaving_atom": 88}], "other_changing_bonds": [{"atoms": "As3–O4", "length_ang": 2.803, "bond_order": 0.11}, {"atoms": "O4–O5", "length_ang": 1.587, "bond_order": 0.88}, {"atoms": "O6–H19", "length_ang": 1.063, "bond_order": 0.59}, {"atoms": "O7–H19", "length_ang": 1.431, "bond_order": 0.25}]}, {"point": "the products' complex", "molecules": "AsSiH₅O₂ + 4 H₂O", "free_energy_at_25_C_kJ_per_mol": {"ωB97M-V": -371.1, "PBE0-D3(BJ)": -353.9, "r²SCAN-D4": -362.2, "LC-ωPBE-D3(BJ)": -361.5, "CCSD(T)": -371.9, "ωB97M-V in C-PCM": -362.8}, "energy_without_thermal_terms_by_ωB97M-V_kJ_per_mol": -429.4, "centre": "Si2", "centre's_charge": 1.36, "centre's_neighbours": [{"atoms": "Si2–As3", "group": "AsH₂(O), which leaves", "length_ang": 3.167, "bond_order": 0, "charge": 0.59}, {"atoms": "Si2–O1", "group": "OH", "length_ang": 1.64, "bond_order": 0.79, "charge": -0.94, "hydrogen_bonds_accepted": 0}, {"atoms": "Si2–O4", "group": "O(As)", "length_ang": 1.653, "bond_order": 0.74, "charge": -0.94, "hydrogen_bonds_accepted": 1}, {"atoms": "Si2–H10", "group": "H", "length_ang": 1.482, "bond_order": 0.86, "charge": -0.21}, {"atoms": "Si2–H11", "group": "H", "length_ang": 1.479, "bond_order": 0.88, "charge": -0.2}]}], "barrier": {"at_25_C_kJ_per_mol": {"ωB97M-V": 104.1, "PBE0-D3(BJ)": 84.1, "r²SCAN-D4": 55.5, "LC-ωPBE-D3(BJ)": 113.9, "CCSD(T)": 104.3, "ωB97M-V in C-PCM": 102.6}, "range_over_the_methods_kJ_per_mol": 58.4, "that_range_as_percent_of_ωB97M-V's_barrier": 56, "by_ωB97M-V_it_runs": "from the separate reactants to saddle 2", "its_parts_by_ωB97M-V_kJ_per_mol": {"energy_in_a_vacuum": 47.2, "the_continuum": 3.4, "zero_point_energy": -0.1, "thermal_enthalpy": -3.8, "minus_T_times_entropy": 57.4}, "the_same_rise_by_the_structures'_B3LYP-D4_kJ_per_mol": 91.3}, "rates": [{"celsius": 25, "barrier_by_ωB97M-V_kJ_per_mol": 104.1, "log10_of_the_rate_per_second_with_1_mol_per_L_of_etchant": {"ωB97M-V": -5.4, "PBE0-D3(BJ)": -1.9, "r²SCAN-D4": 3.1, "LC-ωPBE-D3(BJ)": -7.2, "CCSD(T)": -5.5, "ωB97M-V in C-PCM": -5.2}, "log10_of_the_dilute_rate_constant_from_the_separate_reactants_by_ωB97M-V_L_per_mol_s": -5.4}, {"celsius": 80, "barrier_by_ωB97M-V_kJ_per_mol": 115.3, "log10_of_the_rate_per_second_with_1_mol_per_L_of_etchant": {"ωB97M-V": -4.2, "PBE0-D3(BJ)": -1.2, "r²SCAN-D4": 3.0, "LC-ωPBE-D3(BJ)": -5.6, "CCSD(T)": -4.2, "ωB97M-V in C-PCM": -4.0}}], "another_path": {"mechanism": "oxidation in several steps", "points": ["the reactants' complex", {"point": "saddle 3", "what": "Between the two ends of its descents, As3–O4 forms, O4–O5 breaks, H14 moves from O6 to O7, H18 moves from O7 to O5 and H21 moves from O1 to O6.", "unstable_mode_per_cm": "536i", "that_mode_mostly_changes": ["O4–O5", "As3–O4"], "free_energy_at_25_C_kJ_per_mol": {"ωB97M-V": 125.5, "PBE0-D3(BJ)": 98.9, "r²SCAN-D4": 65.4, "LC-ωPBE-D3(BJ)": 144.4, "CCSD(T)": 110.4, "ωB97M-V in C-PCM": 123.9}, "energy_without_thermal_terms_by_ωB97M-V_kJ_per_mol": 76.1, "centre": "Si2", "centre's_charge": 0.99, "centre's_neighbours": [{"atoms": "Si2–As3", "group": "AsH₂(O), which leaves", "length_ang": 2.384, "bond_order": 0.91, "charge": 0.1}, {"atoms": "Si2–O1", "group": "OH", "length_ang": 1.644, "bond_order": 0.79, "charge": -0.94, "hydrogen_bonds_accepted": 0, "angle_from_the_leaving_atom": 109}, {"atoms": "Si2–H10", "group": "H", "length_ang": 1.481, "bond_order": 0.91, "charge": -0.16, "angle_from_the_leaving_atom": 112}, {"atoms": "Si2–H11", "group": "H", "length_ang": 1.485, "bond_order": 0.89, "charge": -0.18, "angle_from_the_leaving_atom": 106}], "other_changing_bonds": [{"atoms": "As3–O4", "length_ang": 2.38, "bond_order": 0.31}, {"atoms": "O4–O5", "length_ang": 1.745, "bond_order": 0.7}]}, {"point": "intermediate 2", "what": "an intermediate with the bond whole, after the oxidant has split", "molecules": "AsSiH₅O₂ + 4 H₂O", "free_energy_at_25_C_kJ_per_mol": {"ωB97M-V": -215.6, "PBE0-D3(BJ)": -222.2, "r²SCAN-D4": -225.9, "LC-ωPBE-D3(BJ)": -226.7, "CCSD(T)": -213.6, "ωB97M-V in C-PCM": -195.8}, "energy_without_thermal_terms_by_ωB97M-V_kJ_per_mol": -273.2, "centre": "Si2", "centre's_charge": 1.05, "centre's_neighbours": [{"atoms": "Si2–As3", "group": "AsH₂(O), which leaves", "length_ang": 2.461, "bond_order": 0.7, "charge": 0.87}, {"atoms": "Si2–O1", "group": "O", "length_ang": 1.579, "bond_order": 1.03, "charge": -1.06, "hydrogen_bonds_accepted": 2, "angle_from_the_leaving_atom": 109}, {"atoms": "Si2–H10", "group": "H", "length_ang": 1.485, "bond_order": 0.87, "charge": -0.17, "angle_from_the_leaving_atom": 99}, {"atoms": "Si2–H11", "group": "H", "length_ang": 1.484, "bond_order": 0.88, "charge": -0.17, "angle_from_the_leaving_atom": 100}]}, {"point": "saddle 4", "what": "Between the two ends of its descents, Si2–O4 forms, Si2–As3 breaks, H14 moves from O7 to O8, H15 moves from O4 to O7, H17 moves from O6 to O1 and H20 moves from O8 to O6.", "unstable_mode_per_cm": "124i", "that_mode_mostly_changes": ["Si2–O4"], "free_energy_at_25_C_kJ_per_mol": {"ωB97M-V": -202.2, "PBE0-D3(BJ)": -200.8, "r²SCAN-D4": -207.1, "LC-ωPBE-D3(BJ)": -208.3, "CCSD(T)": -198.1, "ωB97M-V in C-PCM": -181.2}, "energy_without_thermal_terms_by_ωB97M-V_kJ_per_mol": -254.7, "centre": "Si2", "centre's_charge": 1.06, "centre's_neighbours": [{"atoms": "Si2–As3", "group": "AsH₂(O), which leaves", "length_ang": 2.502, "bond_order": 0.65, "charge": 0.85}, {"atoms": "Si2–O1", "group": "O", "length_ang": 1.577, "bond_order": 1.04, "charge": -1.11, "hydrogen_bonds_accepted": 1, "angle_from_the_leaving_atom": 104}, {"atoms": "Si2–O4", "group": "OH₂", "length_ang": 2.892, "bond_order": 0.06, "charge": -0.82, "hydrogen_bonds_accepted": 0, "angle_from_the_leaving_atom": 173}, {"atoms": "Si2–H10", "group": "H", "length_ang": 1.48, "bond_order": 0.86, "charge": -0.19, "angle_from_the_leaving_atom": 97}, {"atoms": "Si2–H11", "group": "H", "length_ang": 1.481, "bond_order": 0.88, "charge": -0.17, "angle_from_the_leaving_atom": 99}]}, "the products' complex"], "barrier_at_25_C_kJ_per_mol": {"ωB97M-V": 125.5, "PBE0-D3(BJ)": 98.9, "r²SCAN-D4": 65.4, "LC-ωPBE-D3(BJ)": 144.4, "CCSD(T)": 110.4, "ωB97M-V in C-PCM": 123.9}}, "net_reaction": {"about": "That bond's reaction with the neutral reagent, between separate molecules in the continuum with no explicit water, each at 1 mol/L but for water, which is pure. The path's own products may differ from these, as by taking up water. Against eight measured equilibria, ωB97M-V's net reactions are 28 kJ/mol (109%) too favourable for the four in which HF replaces a borate's OH, and 6 (47%) off on average for the rest.", "smiles": "OO + O[SiH2][AsH2] >> O + O[SiH2]O[AsH2]", "free_energy_at_25_C_kJ_per_mol": {"ωB97M-V": -388.3, "PBE0-D3(BJ)": -366.6, "r²SCAN-D4": -374.9, "LC-ωPBE-D3(BJ)": -379.4, "CCSD(T)": -392.7, "ωB97M-V in C-PCM": -381.3}, "energy_without_thermal_terms_by_ωB97M-V_kJ_per_mol": -403.8}, "other_saddles_or_held_points": {"about": "These are the structures' own B3LYP-D4 energies, with no thermal terms, above the reactants' complex. None is on the paths above.", "list": [{"between": ["intermediate 2", "an intermediate with the bond whole, after the oxidant has split"], "is_a_saddle": true, "energy_kJ_per_mol": -223.1, "changing_bonds_ang": ["O–H 1.28", "O–H 1.52", "O–H 1.15", "O–H 1.04"]}, {"between": ["an intermediate with the bond whole, after the oxidant has split", "an intermediate with the bond whole, after the oxidant has split"], "is_a_saddle": true, "energy_kJ_per_mol": -169.8, "changing_bonds_ang": ["O–H 2.41"]}, {"between": ["the reactants' complex", "an intermediate with the bond whole, after the oxidant has split"], "is_a_saddle": true, "energy_kJ_per_mol": 77.4, "changing_bonds_ang": ["As–O 2.40", "O–O 1.75"]}, {"between": ["the reactants' complex", "the products' complex"], "is_a_saddle": true, "energy_kJ_per_mol": 85.0, "changing_bonds_ang": ["Si–As 2.63", "As–O 2.71", "O–O 1.60", "O–H 1.53", "O–H 1.09", "O–H 1.03", "O–H 1.37"]}]}, "starts_in_the_search": 9727, "series": ["SiH₂(OH) bound to a dopant, in which what changes is the group that leaves", "SiH₂(OH)–AsH₂ with each etchant"], "structures_ang": {"the separate cluster": ["O -0.643 0.157 1.534", "Si -0.761 0.339 -0.118", "As 1.219 -0.132 -1.340", "H -0.331 -0.695 1.877", "H -1.839 -0.531 -0.658", "H -1.136 1.759 -0.305", "H 2.106 0.590 -0.330", "H 1.386 -1.488 -0.660"], "the reactants' complex": ["O 1.786 -0.340 0.487", "Si 1.384 -1.774 -0.245", "As -0.830 -1.661 -1.108", "O -2.688 -0.078 1.297", "O -1.951 1.157 1.322", "O 0.280 0.541 2.612", "O 1.552 1.863 -0.952", "O -1.159 1.929 -1.227", "H 1.750 0.492 -0.075", "H 1.421 -2.805 0.819", "H 2.378 -2.113 -1.297", "H -0.414 -1.030 -2.430", "H -0.798 -3.087 -1.643", "H -2.283 -0.566 0.542", "H -1.126 0.924 1.849", "H 0.866 0.181 1.902", "H 0.172 -0.185 3.245", "H 1.953 1.799 -1.832", "H 0.573 1.916 -1.111", "H -1.396 1.195 -1.816", "H -1.471 1.640 -0.337"], "saddle 1": ["O -1.287 -1.088 -0.039", "Si -1.322 -0.317 1.474", "As -3.754 -0.592 1.935", "O 1.409 -1.066 1.070", "O 0.562 0.100 1.212", "O -0.319 0.102 -2.309", "O 1.230 1.453 -0.682", "O 3.808 0.972 -1.083", "H -2.132 -1.511 -0.258", "H -0.900 -1.100 2.665", "H -1.391 1.171 1.533", "H -4.265 -0.092 0.583", "H -3.866 -2.063 1.528", "H 2.004 -0.975 1.835", "H 0.915 0.830 0.247", "H -1.038 0.603 -2.724", "H -0.732 -0.359 -1.537", "H 0.695 1.036 -1.427", "H 2.198 1.274 -0.870", "H 4.219 1.550 -1.746", "H 3.966 0.071 -1.409"], "intermediate 1": ["O -1.115 -1.153 0.103", "Si -1.212 -0.297 1.580", "As -3.684 -0.531 1.879", "O 1.436 -1.112 1.100", "O 0.630 0.074 1.337", "O -0.304 0.198 -2.151", "O 1.268 1.511 -0.580", "O 3.787 1.067 -1.098", "H -1.918 -1.656 -0.102", "H -0.899 -1.053 2.822", "H -1.292 1.193 1.624", "H -4.098 -0.038 0.491", "H -3.805 -2.004 1.483", "H 0.928 -1.563 0.396", "H 1.014 0.937 0.289", "H -1.050 0.705 -2.507", "H -0.678 -0.329 -1.400", "H 0.693 1.089 -1.309", "H 2.239 1.333 -0.807", "H 4.096 1.504 -1.908", "H 3.964 0.123 -1.241"], "saddle 2": ["O 1.523 -0.081 1.037", "Si 1.231 1.247 -0.105", "As 0.813 2.944 -1.979", "O 0.963 0.197 -1.441", "O 1.014 -1.361 -1.144", "O -2.350 -0.414 0.890", "O -1.623 -1.673 -1.136", "O -0.535 -0.699 2.584", "H 2.403 -0.088 1.444", "H 0.051 1.792 0.619", "H 2.530 1.929 0.163", "H 1.772 2.474 -3.071", "H -0.417 2.384 -2.690", "H -0.470 -1.625 2.868", "H 1.301 -1.318 -0.198", "H -2.386 0.532 0.662", "H -1.857 -2.611 -1.062", "H -0.621 -1.636 -1.155", "H -2.053 -0.948 0.020", "H 0.303 -0.508 2.069", "H -1.594 -0.538 1.624"], "the products' complex": ["O -2.385 0.138 -0.768", "Si -1.507 0.422 -2.124", "As 0.872 -1.606 -1.624", "O 0.093 0.064 -1.914", "O 1.183 1.627 0.079", "O -1.228 1.091 1.460", "O -0.128 -1.181 2.593", "O 2.292 -0.472 1.494", "H -2.021 0.504 0.089", "H -1.527 1.858 -2.490", "H -2.098 -0.424 -3.184", "H 0.090 -2.323 -2.728", "H -0.117 -2.063 -0.550", "H -0.913 0.284 1.935", "H 0.888 1.166 -0.742", "H 0.782 -0.994 2.252", "H -0.407 1.464 1.075", "H -0.043 -1.170 3.559", "H 1.658 2.421 -0.210", "H 2.530 -1.121 0.813", "H 1.987 0.316 0.983"], "saddle 3": ["O 0.083 1.932 1.776", "Si 1.548 1.253 2.086", "As 1.482 -1.067 1.541", "O 0.108 -1.877 -0.225", "O -1.010 -2.341 -1.482", "O -0.890 1.671 -0.701", "O -2.675 -0.331 -0.842", "O 1.113 0.135 -1.784", "H -1.274 -3.185 -1.081", "H 1.828 1.483 3.522", "H 2.631 1.834 1.251", "H 0.835 -1.626 2.790", "H 2.917 -1.449 1.865", "H -1.615 0.987 -0.767", "H 0.528 -1.186 -0.811", "H 0.431 0.793 -1.508", "H -1.241 2.478 -1.108", "H -2.117 -1.115 -1.109", "H -3.342 -0.240 -1.539", "H 0.962 -0.004 -2.731", "H -0.301 1.856 0.859"], "intermediate 2": ["O 0.210 1.151 -1.548", "Si 0.366 2.293 -0.469", "As 0.579 1.277 1.762", "O -0.944 0.589 2.350", "O 0.734 -2.588 0.475", "O 1.754 -1.008 -1.483", "O -1.703 -1.363 0.775", "O -2.025 -0.258 -1.720", "H 1.144 -2.039 -0.244", "H 1.619 3.091 -0.492", "H -0.808 3.169 -0.232", "H 0.912 2.211 2.885", "H 1.589 0.168 1.870", "H -1.253 -0.152 1.731", "H 0.694 -3.487 0.114", "H 1.203 -0.171 -1.518", "H 2.657 -0.709 -1.301", "H -1.890 -0.981 -0.119", "H -0.862 -1.869 0.658", "H -1.207 0.321 -1.691", "H -2.770 0.356 -1.804"], "saddle 4": ["O 1.057 0.026 1.265", "Si 0.075 -1.194 1.089", "As 1.214 -2.619 -0.624", "O -1.415 0.581 2.818", "O 1.743 -1.634 -2.017", "O 1.640 0.923 -1.099", "O -2.527 1.790 0.600", "O -0.917 1.784 -1.634", "H -0.484 0.857 2.787", "H -1.199 -1.023 0.355", "H -0.053 -2.190 2.178", "H 2.478 -3.314 -0.197", "H 0.446 -3.702 -1.326", "H -1.929 1.787 -0.189", "H -1.822 1.041 2.045", "H 2.416 1.502 -1.135", "H 1.497 0.675 -0.125", "H -2.761 2.721 0.734", "H 1.781 -0.673 -1.755", "H 0.022 1.511 -1.487", "H -1.261 1.151 -2.283"]}, "run_times": ["search by a learned potential (OrbMol-v2) plus a model of solvation, 3 runs (13 to 21 atoms): 121 to 1,527 s each on 16 vCPUs (AMD EPYC, Intel Xeon).", "convergence of saddles, with the descents to their ends, by B3LYP-D4 in C-PCM water, in PySCF, 8 runs (21 atoms): 373 to 861 s each on 8 vCPUs (AMD EPYC, Intel Xeon).", "relaxation of the lowest candidates by B3LYP-D4 in C-PCM water, in PySCF, 4 runs (21 atoms): 238 to 354 s each on 8 vCPUs (AMD EPYC, Intel Xeon).", "search by a learned potential (OrbMol-v2) plus a model of solvation (21 atoms): 267 s on 32 vCPUs (AMD EPYC).", "vibrations by B3LYP-D4 in C-PCM water, in PySCF, 8 runs (21 atoms): 346 to 490 s each on 16 vCPUs (AMD EPYC, Intel Xeon).", "def2-TZVPD single points in PySCF, in four functionals in SMD water, and in ωB97M-V also in C-PCM and a vacuum, 16 runs (3 to 21 atoms): 18 to 698 s each on 4 vCPUs (AMD EPYC, Intel Xeon).", "search by a learned potential (OrbMol-v2) plus a model of solvation, 4 runs (3 to 9 atoms): 10 to 171 s each on 4 vCPUs (AMD EPYC).", "relaxation of the lowest candidates by B3LYP-D4 in C-PCM water, in PySCF, 5 runs (3 to 13 atoms): 17 to 130 s each on 4 vCPUs (AMD EPYC, Intel Xeon).", "vibrations by B3LYP-D4 in C-PCM water, in PySCF, 5 runs (3 to 13 atoms): 7 to 184 s each on 4 vCPUs (AMD EPYC, Intel Xeon)."]}